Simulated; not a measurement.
{"formula": "Cs2Li4BiSb", "space_group": "Pmm2", "property": "refractive index and optical absorption", "method": {"name": "r²SCAN+rVV10 by independent particles, moved to HSE06's gap, without excitons, local fields, phonons or spin–orbit coupling", "program": "dft", "known_error": "In our tests on 54 crystals with direct gaps over 1.2 eV, it missed the refractive index measured below the gap by 3% on average, while Abbe numbers were about a quarter too high, and absorption near the edge was often only half the measured."}, "notes": ["If p, d or f levels of Bi and Sb form a band edge, spin–orbit coupling mixes them, which can brighten a weak or forbidden transition, though not one that parity forbids, and can shrink the spread between polarisations.", "The onsets share the error of HSE06's gap. In our tests on 56 compounds of Tl, Pb or Bi, HSE06 without spin–orbit coupling missed the measured gap by 0.5 eV on average, and was usually too wide.", "The remaining notes are on the crystal's structure and ground state.", "Without spin–orbit coupling, the gap in r²SCAN+rVV10 of a compound of Pb, Bi or Po can be far wider than the real one, as it is in PbTe and Bi₂Te₃.", "With spin–orbit coupling a gap in r²SCAN+rVV10 is usually too narrow, so it needn't be nearer the real one than the gap without."], "caution": "Some of these results are doubtful; see the notes after them.", "values": {"refractive_index_at_long_wavelengths": 2.55, "electronic_permittivity": 6.49, "refractive_index_at_589_nm": 3.21, "refractive_index_at_589_nm_by_polarisation": {"along a": 3.03, "along b": 3.26, "along c": 3.34}, "birefringence_at_long_wavelengths": 0.043, "birefringence_at_589_nm": 0.309, "abbe_number": null, "onset_of_direct_absorption_at_1_per_μm_eV": 1.78, "onset_above_band_gap_eV": 0.62, "onset_of_direct_absorption_at_10_per_μm_eV": 2.27, "direct_absorption_at_589_nm_per_μm": 5.9, "efficiency_of_an_ideal_solar_cell_0.5_μm_thick_by_direct_absorption_percent": 20.5}, "structure": {"cell": {"a": 4.842, "b": 7.527, "c": 7.05}, "sites": [["Cs", "1a", 0, 0, 0], ["Cs", "1d", 0.5, 0.5, 0.2033], ["Li", "2g", 0, 0.1843, 0.5167], ["Li", "2h", 0.5, 0.3096, 0.6789], ["Bi", "1b", 0, 0.5, 0.7445], ["Sb", "1c", 0.5, 0, 0.4604]], "relaxed_in": "r²SCAN+rVV10", "starting_structure": "a calculated one from the Open Quantum Materials Database"}, "ground_state": {"method": "r²SCAN+rVV10", "program": "dft", "energy_above_hull_meV_per_atom": 0, "magnetic_order": "none"}, "notes_on_the_results": {"notes": ["Every transition is moved up by 0.18 eV, which makes the least direct gap 1.16 eV, as in HSE06. That is also its band gap.", "The transition across r²SCAN+rVV10's least direct gap, at Γ, is weak: its Kane energy 2|p|²/m is 0.69 eV, as a mean over polarisations (2.1 along a, 0.00 along b and 0.00 along c). The first transition at that point whose mean Kane energy is 1 eV or more lies 0.59 eV higher.", "Direct absorption that is under 1 per μm, but can still matter in a thick piece, begins at the least direct gap of 1.16 eV.", "Some polarisation reaches 1 per μm at 1.29 eV, and at 2.04 eV all of them do, a spread of 0.75 eV. By axis, it is first reached at 1.29 eV along a, 1.75 eV along b and 1.97 eV along c. In between, the strongest absorption falls back to 0.97 per μm, at 1.75 eV.", "Up to 8 eV, the mean ε₂, smoothed by 0.1 eV, has peaks of 11 at 3.4 eV and 10 at 4.1 eV.", "Light of 589 nm lies above the direct gap, so the index there is the real part of a complex one, which we haven't tested and which can change fast with the wavelength. The mean index rises by 0.2147 from 656 to 486 nm, for an Abbe number of 10.3, which doesn't count, since the crystal absorbs at or near those wavelengths.", "Sunlight (AM1.5G) offers 42.0 mA/cm² above the band gap of 1.16 eV, of which a film 500 nm thick on a mirror, with no reflection at its front, absorbs 26.1. With only the radiative loss of a perfect absorber with that gap, a film's efficiency would be 20.5%.", "Spin–orbit coupling, which is left out, narrows the least direct gap by 0.21 eV, and may move the onsets by as much. The absorption at 589 nm could then be much stronger."]}, "run_times": {"this_property": ["HSE06 single point with band energies (8 atoms, 64 k-points, bands at 1 k-point): 23 s on 16 vCPUs (Intel Xeon).", "r²SCAN+rVV10 single point with independent-particle optics (8 atoms, 128 k-points, 75 bands, k·p interpolation between the k-points): 69 s on 4 vCPUs (Intel Xeon).", "r²SCAN+rVV10 single point with independent-particle optics (8 atoms, 128 k-points, 1 k-point for the optics, 14 empty bands): 41 s on 4 vCPUs (Intel Xeon).", "Together these used 13 vCPU-minutes."]}}